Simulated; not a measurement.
{"formula": "Ba8In6O17", "space_group": "C2/m", "property": "electric field gradients and quadrupole couplings", "method": {"name": "r²SCAN", "program": "dft", "known_error": "In our tests on 74 crystals, 83 quadrupole couplings of various elements lay typically 10% from the measured ones, and within 25% four times in five, though small ones can be far off."}, "notes": ["The gradients are for atoms at rest. Vzz is the tensor's principal value of largest size. A coupling is the size of eQVzz/h, for the isotope's tabulated quadrupole moment Q (Stone, IAEA, INDC(NDS)-0833, 2021). A site's number counts its element's sites in the structure's order.", "Spin–orbit coupling is left out, which can move the gradients at and beside In. In our tests it moved some heavy elements' by next to nothing, and Bi's in Bi₂Se₃ by over half.", "The remaining notes are on the crystal's structure and ground state.", "The gap of an oxide of Zn, Cd, In or tetravalent Sn in r²SCAN is often half the real one."], "caution": "Some of these results are doubtful; see the notes after them.", "values": {"sites": {"Ba1": {"Vzz_1e21_V_per_m2": -17.6, "asymmetry": 0.42, "isotope": "137Ba", "quadrupole_coupling_size_MHz": 100, "highest_NQR_line_MHz": 51.6}, "Ba2": {"Vzz_1e21_V_per_m2": 15.6, "asymmetry": 0.75, "isotope": "137Ba", "quadrupole_coupling_size_MHz": 89.1, "highest_NQR_line_MHz": 48.5}, "In1": {"Vzz_1e21_V_per_m2": 6.56, "asymmetry": 0.56, "Vzz_axis": "towards a neighbouring O", "isotope": "115In", "quadrupole_coupling_size_MHz": 122, "highest_NQR_line_MHz": 19.9}, "In2": {"Vzz_1e21_V_per_m2": -6.69, "asymmetry": 0.99, "isotope": "115In", "quadrupole_coupling_size_MHz": 125, "highest_NQR_line_MHz": 19.1}, "O1": {"Vzz_1e21_V_per_m2": 6.79, "asymmetry": 0.34, "isotope": "17O", "quadrupole_coupling_size_MHz": 4.2, "highest_NQR_line_MHz": 1.23}, "O2": {"Vzz_1e21_V_per_m2": 8.13, "asymmetry": 0.51, "isotope": "17O", "quadrupole_coupling_size_MHz": 5.03, "highest_NQR_line_MHz": 1.44}, "O3": {"Vzz_1e21_V_per_m2": 8.18, "asymmetry": 0.47, "isotope": "17O", "quadrupole_coupling_size_MHz": 5.06, "highest_NQR_line_MHz": 1.46}, "O4": {"Vzz_1e21_V_per_m2": 8.88, "asymmetry": 0.4, "isotope": "17O", "quadrupole_coupling_size_MHz": 5.49, "highest_NQR_line_MHz": 1.6}, "O5": {"Vzz_1e21_V_per_m2": 8.95, "asymmetry": 0.45, "isotope": "17O", "quadrupole_coupling_size_MHz": 5.54, "highest_NQR_line_MHz": 1.6}, "O6": {"Vzz_1e21_V_per_m2": 6.08, "asymmetry": 0.29, "isotope": "17O", "quadrupole_coupling_size_MHz": 3.77, "highest_NQR_line_MHz": 1.11}, "O7": {"Vzz_1e21_V_per_m2": 6.7, "asymmetry": 0.17, "isotope": "17O", "quadrupole_coupling_size_MHz": 4.14, "highest_NQR_line_MHz": 1.24}, "O8": {"Vzz_1e21_V_per_m2": 9.0, "asymmetry": 0.64, "isotope": "17O", "quadrupole_coupling_size_MHz": 5.57, "highest_NQR_line_MHz": 1.57}}}, "structure": {"cell": {"a": 6.122, "b": 29.406, "c": 6.107, "beta": 90.07}, "sites": [["Ba", "8j", 0.2429, 0.2055, 0.7654], ["Ba", "8j", 0.2431, 0.4316, 0.2573], ["In", "4i", 0.2368, 0, 0.2361], ["In", "8j", 0.229, 0.3598, 0.726], ["O", "2a", 0, 0, 0], ["O", "2b", 0, 0.5, 0], ["O", "2c", 0, 0, 0.5], ["O", "4g", 0, 0.3629, 0], ["O", "4h", 0, 0.1339, 0.5], ["O", "4h", 0, 0.3415, 0.5], ["O", "8j", 0.1841, 0.2074, 0.1946], ["O", "8j", 0.189, 0.432, 0.6927]], "relaxed_in": "r²SCAN", "starting_structure": "a calculated one from the Materials Project"}, "ground_state": {"method": "r²SCAN", "program": "dft", "energy_above_hull_meV_per_atom": 80, "magnetic_order": "none"}, "notes_on_the_results": {"notes": ["By Löwdin's projections, In1's p orbital along the axis of Vzz holds 0.42 electrons, and the two across it 0.43 each on average; In2's p orbital along the axis of Vzz holds 0.43 electrons, and the two across it 0.42 each on average. These counts move charge from anions to cations, so they compare only between sites with like neighbours, and to about 0.03 electron. In our tests an imbalance of under 0.2 electron followed the gradient poorly.", "Where the asymmetry is near 1, Vzz's sign and axis say little.", "The remaining notes are on the crystal's structure and ground state.", "The crystal's relaxation began in space group P-1 with 31 atoms in the primitive cell, and ended within 0.03 Å of the higher symmetry of space group C2/m."]}, "run_times": {"this_property": ["r²SCAN single point with electric field gradients (31 atoms, 72 k-points): 33 s on 16 vCPUs (Intel Xeon).", "r²SCAN single point (31 atoms, 72 k-points): 32 s on 16 vCPUs (AMD EPYC).", "Together these used 17 vCPU-minutes."]}}